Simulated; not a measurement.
{"what": "Modifying a surface, as before an etch: added HF, on Si₀.₅Ge₀.₅(100)-(2×1), with one H on each dimer atom", "coverage": "4 HF molecules in the cell, which is 3.3 per nm², or 1/2 for each (1×1) cell of the unreconstructed face", "series": "The coverage changes, through 1, 2, 3, 4 and 6 in the cell.", "method": "Plane-wave PAW DFT in our DFT code, with a smooth cutoff centred on 570 eV, a Γ-centred 3×3 mesh, a dipole correction, and Gaussian smearing of 0.02 eV, extrapolated to zero. Slabs and gases were relaxed in r²SCAN+rVV10. RPBE, rev-vdW-DF2 and HSE06 are single points on the r²SCAN+rVV10 structures and lattice, and of those only rev-vdW-DF2 has dispersion. The cell keeps the untreated lattice, so a modified layer can be strained. Energies have no zero-point, thermal or spin–orbit terms, and none is a barrier. Each slab's energy had a search for lower electronic states, spin-polarised ones included (a lighter one in HSE06). Each gas is the lowest of a few shapes, in each functional's own lowest spin, which needn't be the measured ground state.", "starting_surface": "Ge₂₈H₂₄Si₂₈, over 122.5 Å². The slab was cut from the bulk crystal, with 7 atomic layers and an H-capped back. The lowest 2 layers and their H are held. The alloy is one random arrangement, with each layer half Ge and every dimer Si–Ge, whereas Ge gathers at a real face.", "search": "Basin hopping with short anneals, on the learned potentials PET-MAD-XS and PET-MAD-S (1.6), which have no spin, tried 6,158 structures, with the added atoms on the surface, in its bonds and beneath it. From the lowest, 400 more were tried on another learned potential. In at least one round the lowest there didn't count, as part of its layer had come off or stood too high. The lowest structures at a neighbouring coverage (after a further search) and with other added elements were also tried here, first on a learned potential. The structure shown was missed by this coverage's own search, and made from the lowest with another element in the added one's place. The surface's own atoms could move, but none was added or lost. A structure didn't count if a molecule had come off (but for a hydride that hydrogen bonds hold), if two like added atoms had bonded, if one lay among the held atoms, or if it stood over 6 Å above the starting top. In a rebuilt layer Si and Ge could change places, so its mean, and its step from a plain overlayer, can include that gain. DFT calculated 21 of them and relaxed 18, with PET-MAD-S choosing the optimiser's steps. The lowest in this cell needn't be the real surface's form, nor one that it can reach.", "known_errors": "This kind's check against measurements passed for structures, and missed for energies and levels. In r²SCAN+rVV10, 25 bond lengths of adatoms on metals, Si and Ge were off by a mean 1.3% (0.03 Å), and the commonest site was right in all 30 layers, though for I on Ni(100) the lowest structure was a rebuilt one, and not the measured overlayer. It overbound H, O, Cl and I on metals by a mean 12% of the bond to the free atom (0.41 eV in 14 cases, against a mark of 8%), and by 28% in the four with a halogen. On those 14, rev-vdW-DF2 erred by 12% and RPBE by 5%. They take the lowest calculated coverage, which can be below the measured one. In r²SCAN+rVV10, eight changes of a work function, ionisation energy or electron affinity were off by a mean 38% (0.51 eV, against a mark of 25%), and 11 of 12 measured signs were right. The largest error was 87% (2.6 eV), for O on diamond, where the search found a rebuilt layer that the real surface needn't have. No binding energy was checked on a semiconductor. Against nine measured enthalpies of reactions among main-group gases, the bare electronic energies were off by a mean 2% (0.16 eV) in r²SCAN+rVV10, 8% in RPBE, 5% in rev-vdW-DF2 and 2% in HSE06. Against four of tungsten's fluorides, which also lack spin–orbit coupling, r²SCAN+rVV10 overbound by a mean 7% (0.9 eV). Removal energies haven't been checked against measurements, and aren't etch rates. They can jump by several eV between coverages, with how well the hole heals. Of about 1,600 whose remaining atoms another calculation also reached, a fifth were over 10% lower with the rest in its lowest known form. RPBE's removal energies can be far below the others'. In one test each on Si, TiN and HfO₂, relaxing the slabs in RPBE at its own volume raised them by 1, 5 and 19% (up to 0.65 eV), which closed under a fifth of that difference. A second search, twice as hard and from another seed, ended over 0.05 eV a cell above or below the first in 3 of 78 plain overlayers, and in 33 of 76 rebuilt layers. Those 33 differed by a median 3% of the mean reaction energy (0.04 eV), and four by over 10%. On the same structures and one k-point, VASP differed from our DFT code by a mean 0.7% in both 173 reaction energies (0.01 eV) and 100 removal energies (0.03 eV). Lower structures can still have been missed. A rebuilt layer's shift of levels depends on the structure that its search ended in, which all the methods share. In 76 such layers a second search moved it by a mean 22% (0.24 eV) in r²SCAN+rVV10, and by up to 2 eV, with a change of sign. It moved 78 plain overlayers' shifts by a mean 4%, and seven of those by 0.05 to 0.5 eV.", "lowest_structure_in_r²SCAN+rVV10": "Back bonds broken in the cell: 5. Added atoms that lie beneath a neighbour: 0. Atoms other than H, N, O, S and halogens that lie over 1.2 Å from the starting places that they best match: 1 Si (up to 5.7 Å; 1 lifted by over 1.5 Å, and at most 2.4). Still whole: 0 of the 4 HF. New bonds among the surface's own atoms: 1 Ge–Si.", "reaction_energies_eV (negative is downhill)": [{"reaction": "HF(g) → HF(surface, split or whole)", "mean_from_the_starting_surface": {"r²SCAN+rVV10": -1.34, "RPBE": -0.87, "rev-vdW-DF2": -1.19, "HSE06": -1.09}, "methods_on_its_sign": "they agree", "mean_from_3_to_4_in_the_cell": {"r²SCAN+rVV10": -1.08, "RPBE": -0.45, "rev-vdW-DF2": -0.92, "HSE06": -0.75}}], "taking_off_an_atom": {"about": "The energy to take one atom of the surface into the gas, alone or with ligands from within 5 Å. PET-MAD-S ranked up to 12 unlike atoms that have enough within that reach, mostly with only their own and the nearest others, and DFT relaxed what the easiest of those left behind. That had no further search, so each value is an upper bound on its reaction's energy in this cell. A lone atom was taken from a modified site. Bonds and moves are net changes, since a like atom can drop into the hole. Only these products were tried.", "from_this_surface": [{"leaves_as": "SiF₃(g)", "its_unpaired_electrons_in_r²SCAN+rVV10": 1, "energy_eV": {"r²SCAN+rVV10": 3.09, "RPBE": 2.5, "rev-vdW-DF2": 2.98, "HSE06": 2.9}, "methods_on_the_sign": "they agree", "bonds_cut": {"Ge–Si": 1}, "its_ligands": "It had 3 of its 3 ligands already.", "atoms_tried": 2, "largest_move_of_the_rest_Å": 0.45}, {"leaves_as": "GeH₂(g)", "its_unpaired_electrons_in_r²SCAN+rVV10": 0, "energy_eV": {"r²SCAN+rVV10": 3.11, "RPBE": 1.92, "rev-vdW-DF2": 2.64, "HSE06": 2.7}, "methods_on_the_sign": "they agree", "bonds_cut": {"Ge–Si": 2}, "net_bonds_gained_by_the_rest": {"Si–Si": 1}, "its_ligands": "It had 2 of its 2 ligands already.", "atoms_tried": 6, "largest_move_of_the_rest_Å": 1.52}, {"leaves_as": "SiF₄(g)", "its_unpaired_electrons_in_r²SCAN+rVV10": 0, "energy_eV": {"r²SCAN+rVV10": 1.68, "RPBE": 0.9, "rev-vdW-DF2": 1.37, "HSE06": 1.38}, "methods_on_the_sign": "they agree", "bonds_cut": {"Ge–Si": 1, "Si–F": 1}, "net_bonds_gained_by_the_rest": {"Si–H": 1}, "its_ligands": "It had 3 of its 4 ligands, and took 1 from other atoms.", "atoms_tried": 1, "largest_move_of_the_rest_Å": 1.58, "with_the_rest_in_its_lowest_known_form": {"about": "Another calculation reached a lower structure of the remaining atoms, from another starting surface on the same held atoms. Getting there from this one may take several hops, which weren't calculated.", "energy_eV": {"r²SCAN+rVV10": -0.04, "RPBE": -0.62, "rev-vdW-DF2": -0.05, "HSE06": -0.41}}}, {"leaves_as": "GeF₄(g)", "its_unpaired_electrons_in_r²SCAN+rVV10": 0, "energy_eV": {"r²SCAN+rVV10": 6.33, "RPBE": 5.12, "rev-vdW-DF2": 5.88, "HSE06": 5.9}, "methods_on_the_sign": "they agree", "bonds_cut": {"Ge–Ge": 2, "Ge–Si": 1, "Ge–H": 1, "Si–F": 4}, "net_bonds_gained_by_the_rest": {"Ge–Si": 2, "Si–H": 2}, "its_ligands": "It had none of its 4 ligands, and took 4 from other atoms.", "atoms_tried": 1, "largest_move_of_the_rest_Å": 1.92, "with_the_rest_in_its_lowest_known_form": {"about": "Another calculation reached a lower structure of the remaining atoms, from another starting surface on the same held atoms. Getting there from this one may take several hops, which weren't calculated.", "energy_eV": {"r²SCAN+rVV10": 4.24, "RPBE": 3.18, "rev-vdW-DF2": 4.06, "HSE06": 3.74}}}], "from_the_starting_surface": [{"leaves_as": "SiH(g)", "its_unpaired_electrons_in_r²SCAN+rVV10": 1, "energy_eV": {"r²SCAN+rVV10": 6.18, "RPBE": 5.19, "rev-vdW-DF2": 5.57, "HSE06": 5.98}, "methods_on_the_sign": "they agree", "bonds_cut": {"Ge–Si": 2, "Si–Si": 1, "Si–H": 1, "Ge–H": 1}, "net_bonds_gained_by_the_rest": {"Si–H": 1}, "its_ligands": "It had 1 of its 1 ligand, but by the net change it left 1 of those behind, and took 1 from other atoms.", "atoms_tried": 10, "largest_move_of_the_rest_Å": 1.93}, {"leaves_as": "GeH(g)", "its_unpaired_electrons_in_r²SCAN+rVV10": 1, "energy_eV": {"r²SCAN+rVV10": 5.93, "RPBE": 4.78, "rev-vdW-DF2": 5.34, "HSE06": 5.79}, "methods_on_the_sign": "they agree", "bonds_cut": {"Ge–Ge": 2, "Ge–Si": 1}, "its_ligands": "It had 1 of its 1 ligand already.", "atoms_tried": 10, "largest_move_of_the_rest_Å": 1.14, "with_the_rest_in_its_lowest_known_form": {"about": "Another calculation reached a lower structure of the remaining atoms, from another starting surface on the same held atoms. Getting there from this one may take several hops, which weren't calculated.", "energy_eV": {"r²SCAN+rVV10": 5.74, "RPBE": 4.57, "rev-vdW-DF2": 5.11, "HSE06": 5.59}}}]}, "the_modified_layer": {"about": "All in r²SCAN+rVV10, as means over each group. For the surface's own atoms, two numbers are the values before and after the modification. Bonds are judged by distance. A back bond joins two of the starting surface's atoms, other than H and terminal groups, and counts as broken once it's 25% longer or another atom has gone into it. ICOHP (more negative for a stronger covalent bond, and not a bond energy) and the bond order ICOBI come from our DFT code's own, still provisional projection, and compare only between bonds of the same elements. Bader's charges are left out where their basins are in doubt. Löwdin's depend on the projection, and show only trends.", "added_atoms": [{"atoms": "4 F, bonded to 1 Si", "height_over_those_Å": 0.59, "Bader_charge_e": -0.87, "Löwdin_charge_e": -0.47, "F–Si": {"length_Å": 1.59, "ICOHP_eV": -8.52, "ICOBI": 0.67}}, {"atoms": "2 H, bonded to 1 Si", "height_over_those_Å": 0.71, "Bader_charge_e": -0.67, "Löwdin_charge_e": -0.08, "H–Si": {"length_Å": 1.485, "ICOHP_eV": -6.09, "ICOBI": 0.91}}, {"atoms": "2 H, bonded to 1 Ge", "height_over_those_Å": 0.65, "Bader_charge_e": -0.31, "Löwdin_charge_e": -0.03, "H–Ge": {"length_Å": 1.535, "ICOHP_eV": -5.96, "ICOBI": 0.95}}], "lowest_and_highest_added_atom_over_the_starting_top_Å": [-1.91, 1.88], "mean_distance_to_the_nearest_like_added_atom_Å": {"H": 3.74, "F": 2.99}, "the_surface's_atoms": [{"atoms": "2 Ge, bonded to 1 H of the added atoms", "rise_Å": 0.11, "Bader_charge_e": [0.09, 0.44], "change_of_Löwdin_charge_e": 0.1, "back_bonds_an_atom": {"before": 3.0, "kept": 2.0, "broken": 1.0}, "kept_back_bonds": {"to": "Ge, Si", "length_Å": [2.412, 2.384], "ICOHP_eV": [-5.3, -5.45], "ICOBI": [0.92, 0.94]}}, {"atoms": "1 Si, bonded to 1 F of the added atoms", "rise_Å": 0.14, "Bader_charge_e": [0.96, 1.76], "change_of_Löwdin_charge_e": 0.61, "back_bonds_an_atom": {"before": 3.0, "kept": 2.0, "broken": 1.0}, "kept_back_bonds": {"to": "Ge", "length_Å": [2.388, 2.376], "ICOHP_eV": [-5.47, -5.67], "ICOBI": [0.929, 0.903]}}, {"atoms": "1 lifted Si, bonded to 3 F of the added atoms", "rise_Å": 2.35, "Bader_charge_e": [0.76, 2.56], "change_of_Löwdin_charge_e": 1.55, "back_bonds_an_atom": {"before": 3.0, "kept": 0.0, "broken": 3.0, "new": {"Ge": 1.0}}}, {"atoms": "2 Si, bonded to 1 H of the added atoms", "rise_Å": 0.02, "Bader_charge_e": [0.46, 1.14], "change_of_Löwdin_charge_e": 0.12, "back_bonds_an_atom": {"before": 3.5, "kept": 2.5, "broken": 1.0}, "kept_back_bonds": {"to": "Ge, Si", "length_Å": [2.383, 2.361], "ICOHP_eV": [-5.39, -5.54], "ICOBI": [0.924, 0.939]}}], "broken_back_bonds_in_the_cell": 5}, "levels_eV": {"about": "The edges are the highest filled and lowest empty levels on the mesh, from the vacuum over the top face. The whole slab's are often states of its untreated back, so the upper half's take only levels with a third or more of their weight above about the starting slab's middle, and can jump by 1 eV or more as a level crosses that share. They are a thin slab's, which may be surface states, and aren't the bulk's ionisation energy or electron affinity.", "edges": {"r²SCAN+rVV10": {"before": {"whole_slab": [-5.04, -3.58], "upper_half": [-5.04, -3.58]}, "after": {"whole_slab": [-5.55, -3.96], "upper_half": [-5.55, -3.96]}}, "HSE06": {"before": {"whole_slab": [-5.24, -3.4], "upper_half": [-5.24, -3.4]}, "after": {"whole_slab": [-5.81, -3.79], "upper_half": [-5.81, -3.79]}}}, "rise_of_the_vacuum_level_over_the_held_atoms'_potential": {"r²SCAN+rVV10": 0.5, "RPBE": 0.47, "rev-vdW-DF2": 0.49, "HSE06": 0.54}}, "other_structures": {"others_that_r²SCAN+rVV10_relaxed_to_within_0.01_to_0.2_eV_a_cell": 3, "some_with_other_sites_or_bonds (which needn't be the next lowest)": [{"r²SCAN+rVV10_energy_above_this_one_eV_a_cell": 0.22, "added_atoms": "4 F bonded to 1 Si; 3 H bonded to 1 Si; 1 H bonded to 1 Ge. Broken bonds of the surface's own: 4."}]}, "structure": {"about": "Relaxed in r²SCAN+rVV10, in Cartesian Å, and without its 48 deepest atoms.", "cell": [[11.067, 0.0, 0.0], [0.0, 11.067, 0.0], [0.0, 0.0, 30.0]], "added": ["F 8.65 2.22 14.48", "F 8.22 4.62 13.81", "F 6.35 2.88 13.68", "F 1.11 4.38 11.92", "H 7.12 9.30 11.89", "H 1.68 9.47 11.88", "H 6.70 4.54 11.69", "H 0.64 0.60 10.69"], "others": ["Si 7.89 3.12 13.43", "H 2.90 2.52 12.61", "H 5.36 0.05 12.50", "H 10.45 6.08 12.42", "H 3.44 7.82 12.37", "H 8.81 7.56 12.35", "H 5.03 6.13 12.34", "H 9.63 1.43 11.49", "Si 0.08 5.45 11.27", "Ge 8.56 2.51 11.25", "Ge 2.68 8.51 11.24", "Ge 8.10 8.33 11.23", "Si 5.65 5.46 11.17", "Ge 3.30 2.20 11.16", "Si 5.01 0.47 11.11", "H 10.42 10.37 10.87", "Ge 1.37 6.93 9.94", "Ge 4.18 4.10 9.93", "Si 9.60 9.60 9.92", "Ge 6.86 1.39 9.91", "Ge 9.70 4.18 9.87", "Si 4.12 9.77 9.83", "Si 6.85 6.91 9.81", "Si 1.51 1.41 9.80", "Ge 8.31 11.05 8.53", "Ge 2.73 5.47 8.53", "Si 5.51 8.35 8.53", "Ge 11.03 8.32 8.51", "Si 0.07 2.79 8.50", "Si 8.27 5.55 8.49", "Ge 5.58 2.82 8.43", "Si 2.74 11.04 8.41"]}, "run_times": ["r²SCAN+rVV10 relaxation of the starting surface in our DFT code, with other functionals' single points (80 atoms): 508 s on 16 vCPUs (AMD EPYC).", "r²SCAN+rVV10 relaxations of a gas in our DFT code, with other functionals' single points, 7 runs (2 to 5 atoms): 69 to 1,851 s each on 8 vCPUs (AMD EPYC).", "relaxations with the treatment undone, on the learned potential PET-MAD-S (1.6): 22 s on 16 vCPUs (AMD EPYC 9755).", "r²SCAN+rVV10 relaxations of the surfaces that products leave behind, in our DFT code, with other functionals' single points, 2 runs (78 atoms): 1,415 to 5,459 s each on 16 vCPUs (AMD EPYC).", "HSE06 single points in our DFT code, from r²SCAN+rVV10's states (80 atoms): 94 s on one H200.", "HSE06 single points in our DFT code, from r²SCAN+rVV10's states, 2 runs (78 to 88 atoms): 52 to 183 s each on one H100.", "basin hopping on the learned potentials PET-MAD-XS and PET-MAD-S (1.6), 4 runs (88 atoms): 1,242 to 2,047 s each on 16 vCPUs (AMD EPYC, Intel Xeon).", "random changes to structures, with no calculation, 2 runs: 8 s each on 4 vCPUs (AMD EPYC).", "relaxations with a learned potential, and not DFT, 7 runs (88 atoms): 1 to 25 s each on one shared H100.", "r²SCAN+rVV10 relaxations of a coverage's candidates in our DFT code, with other functionals' single points, 2 runs (88 atoms): 1,169 to 4,662 s each on 16 vCPUs (AMD EPYC, Intel Xeon 6975P-C).", "r²SCAN+rVV10 relaxations of the surfaces that products leave behind, in our DFT code, with other functionals' single points (84 atoms): 3,824 s on 32 vCPUs (Intel Xeon 6975P-C).", "a look for atoms to remove, on the learned potential PET-MAD-S (1.6): 137 s on 32 vCPUs (AMD EPYC 9755)."]}